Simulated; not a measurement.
{"formula": "BaRhCuZn", "space_group": "R3m", "property": "relaxed structure and formation energy", "method": {"name": "r²SCAN", "program": "dft", "known_error": "On alloys and other crystals with few anions or none in our tests, it missed measured formation enthalpies by 0.05 eV per atom and volumes by 1.5% on average. Its competing phases and elements may have used any of our builds. Put on one zero, their energies agreed within 0.13 meV per atom in nine of ten, but about one magnetic run in fifty ended in another state."}, "notes": ["A learned potential took the relaxation's first steps, and DFT finished it. No distortion of lower symmetry was looked for, except any that an order of spins or orbitals brings, so the crystal may be unstable against one.", "The hull is built from a list of measured and predicted phases of these elements, in the same method. Most of those were relaxed by a learned potential and then loosely by DFT, which in a few left the potential's cell as it was.", "In our tests the cohesive energies of 22 transition metals missed by 0.4 eV per atom on average, and a compound carries its elements' errors in proportion.", "The states at the Fermi level are averaged over about 0.1 eV.", "The formation energy is relative to bcc Ba, fcc Rh, fcc Cu and hcp Zn.", "Our list of phases has no other structure of this formula, so none was compared."], "values": {"formation_energy_eV_per_atom": -0.286, "energy_above_hull_meV_per_atom": 13, "cohesive_energy_eV_per_atom": 3.5, "band_gap_eV": 0.0, "states_at_fermi_level_per_eV_per_atom": 0.48, "unenhanced_sommerfeld_coefficient_mJ_per_K2_per_mol_of_atoms": 1.14, "density_g_per_cm3": 6.79, "volume_Å3_per_atom": 22.56, "magnetic_order": "none", "dimensions_of_bonding": 3, "is_polar": true, "nearest_neighbours_Å": {"Rh–Zn": 2.53, "Cu–Zn": 2.54, "Ba–Cu": 3.02}, "neighbours": {"Ba": "4 Cu (1 at 3.02 and 3 at 3.52 Å), 4 Rh (1 at 3.06 and 3 at 3.49 Å) and 6 Zn (3 at 3.66 and 3 at 3.79 Å)", "Rh": "3 Zn at 2.53 Å, 3 Cu at 2.59 Å and 4 Ba (1 at 3.06 and 3 at 3.49 Å)", "Cu": "3 Zn at 2.54 Å, 3 Rh at 2.59 Å and 4 Ba (1 at 3.02 and 3 at 3.52 Å)", "Zn": "3 Rh at 2.53 Å, 3 Cu at 2.54 Å and 6 Ba (3 at 3.66 and 3 at 3.79 Å)"}, "lowest_mixture_of_other_formulas": [{"formula": "Ba3Rh4Zn4", "space_group": "I-43m", "share_of_atoms": 0.55, "formation_energy_eV_per_atom": -0.416, "structure_is_from": "OQMD"}, {"formula": "Cu", "share_of_atoms": 0.25}, {"formula": "Ba2RhZn", "space_group": "P6_3/mmc", "share_of_atoms": 0.2, "formation_energy_eV_per_atom": -0.351, "structure_is_from": "OQMD"}], "energy_above_that_mixture_meV_per_atom": 13}, "structure": {"cell": {"a": 4.357, "c": 16.468}, "sites": [["Ba", "3a", 0, 0, 0], ["Rh", "3a", 0, 0, 0.1861], ["Cu", "3a", 0, 0, 0.8163], ["Zn", "3a", 0, 0, 0.5056]], "relaxed_in": "r²SCAN", "before_relaxation": {"source": "a calculated one from the Alexandria database", "space_group": "R3m", "cell": {"a": 4.41, "c": 16.63}, "sites": [["Ba", "3a", 0, 0, 0], ["Rh", "3a", 0, 0, 0.1891], ["Cu", "3a", 0, 0, 0.8154], ["Zn", "3a", 0, 0, 0.5061]]}}, "notes_on_the_results": {"notes": ["No lower state came from starting with parallel or opposed spins."]}, "run_times": {"relaxation_and_ground_state": ["The learned potential PET-MAD, first guess at the structure, which DFT may not use (4 atoms): 13 s on 4 vCPUs (AMD EPYC).", "r²SCAN single point, 8 runs: from 5 s (4 atoms, 108 k-points, spin-polarised) to 42 s (8 atoms, 160 k-points, spin-polarised, light settings) on 4 vCPUs (AMD EPYC), summing to 2.0 min.", "r²SCAN single point (8 atoms, 256 k-points, spin-polarised, light settings): 20 s on 16 vCPUs (AMD EPYC).", "r²SCAN relaxation (4 atoms, 500 k-points, 6 steps): 19 s on 4 vCPUs (AMD EPYC).", "r²SCAN relaxation (4 atoms, 2,560 k-points, 6 steps): 19 s on 16 vCPUs (AMD EPYC).", "r²SCAN single point with band energies (4 atoms, 675 k-points, bands at 264 k-points): 32 s on 4 vCPUs (AMD EPYC).", "Together these used 23 vCPU-minutes."]}}